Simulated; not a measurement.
{"formula": "ZnMn2O4", "space_group": "I4_1/a", "property": "refractive index and optical absorption", "method": {"name": "r²SCAN+U by independent particles, moved to HSE06's gap, without excitons, local fields, phonons or spin–orbit coupling", "program": "dft", "known_error": "We have no test on magnets, and in our tests on 54 other crystals with direct gaps over 1.2 eV, it missed the refractive index measured below the gap by 3% on average."}, "notes": ["The onsets share the error of HSE06's gap. In our tests on 44 magnetic insulators of 3d metals, HSE06 missed the measured gap, mostly an edge of absorption, by 0.7 eV on average, and was usually too wide.", "Coordinates of k are in the reciprocal axes of the conventional cell.", "The remaining notes are on the crystal's structure and ground state.", "A real form can lie above another if it is made at high pressure or temperature. DFT can also misrank two forms, as r²SCAN puts rutile above anatase, and hcp Co above bcc.", "In our tests on oxides, the gap in r²SCAN with a U missed measured ones by 0.5 eV on average, and was about as often too wide as too narrow.", "r²SCAN+U can choose the wrong magnetic order, or give one to a crystal that really has none."], "caution": "Some of these results are doubtful; see the notes after them.", "structure": {"origin_choice": 2, "cell": {"a": 6.097, "c": 8.07}, "sites": [["Zn", "4a", 0, 0.25, 0.125], ["Mn", "8d", 0, 0, 0.5], ["O", "16f", 0.025, 0.0162, 0.7359]], "relaxed_in": "r²SCAN+U (U = 1.7 eV on Mn)", "starting_structure": "a calculated one from the Materials Project"}, "values": {"refractive_index_at_long_wavelengths": 2.19, "electronic_permittivity": 4.79, "refractive_index_at_589_nm": 2.33, "refractive_index_at_589_nm_by_polarisation": {"across c": 2.24, "along c": 2.49}, "birefringence_at_long_wavelengths": 0.222, "birefringence_at_589_nm": 0.251, "abbe_number": null, "onset_of_direct_absorption_at_1_per_μm_eV": 2.6, "onset_above_band_gap_eV": 0.15, "onset_of_direct_absorption_at_10_per_μm_eV": 3.16, "direct_absorption_at_589_nm_per_μm": 0, "efficiency_of_an_ideal_solar_cell_0.5_μm_thick_by_direct_absorption_percent": 9.8}, "measured": ["Measured on ZnMn2O4 (hetaerolite, I41/amd): refractive index 2.14 (at 589 nm, along c).", "Measured on ZnMn2O4 (hetaerolite, I41/amd): refractive index 2.34 (at 589 nm, in the basal plane).", "Measured on ZnMn2O4 (hetaerolite, I41/amd): refractive index 2.35 (at 589 nm, in the basal plane).", "Measured on ZnMn2O4 (hetaerolite, I41/amd): refractive index 2.1 (at 589 nm, along c)."], "ground_state": {"method": "r²SCAN+U", "program": "dft", "energy_above_hull_meV_per_atom": 19, "magnetic_order": "antiferromagnetic"}, "notes_on_the_results": {"notes": ["Every transition is moved up by 1.42 eV, which makes the least direct gap 2.60 eV, as in HSE06. The band gap in HSE06 is 2.45 eV, and without phonons nothing is absorbed between the two.", "The transition across r²SCAN+U's least direct gap, at a point near k = (0.19, 0.19, 1), is weak: its Kane energy 2|p|²/m is 0.16 eV, as a mean over polarisations (0.25 across c and 0.00 along c). No transition at that point up to 3.0 eV higher has a mean Kane energy of 1 eV.", "The polarisations' onsets lie close together: their spread, from where one reaches 1 per μm to where all do, is 0.07 eV.", "Up to 10 eV, the mean ε₂, smoothed by 0.1 eV, has peaks of 2.5 at 3.5 eV, 4.4 at 5.4 eV, 5.1 at 6.1 eV and 6.2 at 7.7 eV.", "The mean index rises by 0.2368 from 656 to 486 nm, for an Abbe number of 5.6, which doesn't count, since the crystal absorbs at or near those wavelengths.", "Sunlight (AM1.5G) offers 6.9 mA/cm² above the band gap of 2.45 eV, of which a film 500 nm thick on a mirror, with no reflection at its front, absorbs 5.0 by direct transitions. With only the radiative loss of a perfect absorber with that gap, a film's efficiency would be 9.8%. That is as uncertain as the absorption near the edge.", "The shift exceeds the gap that it corrects, so the strength of the absorption near the edge is uncertain. Where that absorption is strong, the index is uncertain too, even at long wavelengths. In a magnet one shift for all transitions is crude, and those within an ion's own shell, which colour many such crystals, are missing.", "The remaining notes are on the crystal's structure and ground state.", "The crystal lies 19 meV per atom above another structure of this formula, a measured one (COD 9012842) in space group I4_1/amd."]}, "run_times": {"this_property": ["HSE06 single point with band energies (14 atoms, 4×4×4 k-mesh, bands at 5 k-points, spin-polarised): 50 s on 16 vCPUs (AMD EPYC).", "r²SCAN+U single point with independent-particle optics (14 atoms, 288 k-points, 144-point k-mesh for the optics, 122 bands, k·p interpolation between the k-points, spin-polarised): 50 s on 16 vCPUs (AMD EPYC).", "r²SCAN+U single point with independent-particle optics (14 atoms, 288 k-points, 1 k-point for the optics, 38 empty bands, spin-polarised): 35 s on 16 vCPUs (AMD EPYC).", "Together these used 36 vCPU-minutes."]}}